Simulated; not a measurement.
{"formula": "Co5Ir", "space_group": "P-62m", "property": "plasma frequency and Fermi velocity", "method": {"name": "r²SCAN", "program": "The DFT code and BoltzTraP2 26.3.1", "known_error": "In our tests on 28 metals, its plasma frequencies missed the measured ones by 13% in the median and were mostly too high, most of all in the magnets Fe and FeSn, at 1.7 and 2.6 times the measured."}, "notes": ["BoltzTraP2 interpolated the bands from 576 irreducible k-points. The sums over the Fermi surface are at 300 K, without spin–orbit coupling. The plasma frequency is Drude's, unscreened. All electrons are taken to have one mean free path λ, which isn't calculated. Correlations that make electrons heavier are left out.", "These are the figures of the magnetic order that is given, and can change much with that order.", "The remaining notes are on the crystal's structure and ground state.", "r²SCAN puts the magnetic metals Cr, Fe and Co too low in energy beside many of their compounds, so one that has been made can seem unstable, most of all where that element is among its competing phases.", "The magnetic orders were compared without spin–orbit coupling, which is strong on Ir, and can change which is lowest.", "r²SCAN can give a metal moments that are too large, or that the real one lacks, and can choose the wrong order."], "values": {"plasma_frequency_eV": 5.23, "rms_fermi_velocity_1e5_m_per_s": 4.0, "resistivity_times_mean_free_path_1e-16_ohm_m2": 8.48, "lowest_plasma_frequency_eV": 5.0, "highest_plasma_frequency_eV": 5.33, "resistivity_times_mean_free_path_along_best_axis_1e-16_ohm_m2": 7.26, "resistivity_times_mean_free_path_along_worst_axis_1e-16_ohm_m2": 9.25, "spin_polarisation_of_current_percent": 27}, "structure": {"cell": {"a": 4.399, "c": 4.083}, "sites": [["Co", "2c", "1/3", "2/3", 0], ["Co", "3g", 0.3425, 0, 0.5], ["Ir", "1a", 0, 0, 0]], "relaxed_in": "r²SCAN", "starting_structure": "a calculated one from the Alexandria database"}, "ground_state": {"method": "r²SCAN", "program": "dft", "energy_above_hull_meV_per_atom": 17, "magnetic_order": "ferromagnetic"}, "notes_on_the_results": {"notes": ["The plasma frequency is 5.33 eV in the ab plane and 5.00 along c, with a root mean square of 5.23.", "The resistivity times λ is 9.25 × 10⁻¹⁶ Ω m² in the ab plane and 7.26 along c, with a harmonic mean of 8.48.", "The mean plasma frequency is 4.16 eV for the majority spin and 3.16 eV for the minority spin, which add in squares. In these sums the two spins have 0.13 and 0.61 states per eV and atom, with root-mean-square velocities of 7.64 and 2.66 × 10⁵ m/s. With one relaxation time, the current's spin polarisation is 27%, in favour of the majority spin."]}, "run_times": {"this_property": ["r²SCAN single point with band energies (6 atoms, 1,452 k-points, bands at 112 k-points, spin-polarised): 37 s on 4 vCPUs (AMD EPYC).", "r²SCAN single point with band energies, 5 runs (6 atoms, 1,452 k-points, spin-polarised): from 16 s (bands at 243 k-points) to 20 s (bands at 288 k-points) on 16 vCPUs (AMD EPYC), summing to 85 s.", "BoltzTraP2, band interpolation and Boltzmann transport, 3 runs (6 atoms): from 20 s (11 bands, 576 irreducible k-points) to 29 s (15 bands, 243 irreducible k-points) on 4 vCPUs (AMD EPYC), summing to 71 s.", "Together these used 30 vCPU-minutes."]}}